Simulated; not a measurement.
{"formula": "LaIr2Zn4", "space_group": "P4_2/mnm", "property": "optical response and colour of a metal", "method": {"name": "r²SCAN", "program": "dft", "known_error": "In our tests on 21 metals, its reflectance near 633 nm missed the measured one by 4 percentage points in the median, but by 19 to 28 in copper, TiN and AuAl₂, and in an earlier test by 38 in VN."}, "notes": ["The spectrum is that of independent particles, without local fields or spin–orbit coupling. The free electrons' damping isn't calculated, but taken as 0.1 eV. The transitions between bands are smeared by 0.1 eV, and their lifetimes, which would smooth peaks and dips, are left out.", "A reflectance is a flat surface's at normal incidence, and the colour is that of its mirror reflection in daylight. They and ε are means over polarisations. The film is free-standing and has that mean ε, and the sunlight is AM1.5G. The sphere is far smaller than the wavelength, and a value for a range is a mean over photon energy. The dip is the lowest clear local minimum from 390 to 750 nm, and its place is only rough.", "r²SCAN misplaces the f levels of La, so the transitions from or to them are unreliable.", "The lowest plasmon is taken as the first energy at which ε₁ rises through zero with an ε₂ under 2, or under 5 if that zero is sharp. The strongest peak of energy loss can lie far higher. Over 8 eV ε₁ often grazes zero, so the plasmon can be many eV wide, and another zero could have counted. Its energy hasn't been tested against measurement."], "values": {"unscreened_plasma_energy_of_free_electrons_eV": 4.58, "least_unscreened_plasma_energy_over_polarisations_eV": 4.2, "polarisation_of_plasmon_and_onset": "along c", "lowest_plasmon_eV": 12.38, "interband_onset_eV": null, "reflectance_percent": {"450 nm": 55, "550 nm": 60, "633 nm": 56, "650 nm": 56}, "permittivity_at_633_nm": {"ε1": 0.79, "ε2": 24}, "dip_in_reflectance": {"wavelength_nm": 650, "reflectance_percent": 56}, "interband_ε2": {"0.5 eV": 31, "0.75 eV": 40, "1 eV": 33, "1.25 eV": 33, "1.5 eV": 30, "2 eV": 25, "3 eV": 15, "5 eV": 7.3}, "colour_CIELAB": {"L*": 81, "a*": -3, "b*": 3, "C*": 4}, "sunlight_absorbed_by_an_opaque_piece_percent": 40, "daylight_through_a_10_nm_film_percent": 19, "width_of_hyperbolic_range_eV": 0.0, "absorption_of_a_small_sphere_in_water_um2_per_um3": {"400 to 700 nm": 14, "700 to 1350 nm": 4.6}, "mean_interband_ε2_from_800_to_2500_nm": 35}, "structure": {"cell": {"a": 7.722, "c": 4.035}, "sites": [["La", "2a", 0, 0, 0], ["Ir", "4f", 0.2891, 0.2891, 0], ["Zn", "8i", 0.1493, 0.5917, 0]], "relaxed_in": "r²SCAN", "starting_structure": "a calculated one from the Alexandria database"}, "ground_state": {"method": "r²SCAN", "program": "dft", "energy_above_hull_meV_per_atom": 31, "magnetic_order": "none"}, "notes_on_the_results": {"notes": ["The free electrons' plasma energy is 4.58 eV (4.2 across c and 5.3 along c). The plasmon is given for light polarised along c, where the crystal conducts best. That polarisation's ε₁ first rises through zero at 1.02 eV, but with an ε₂ of 30 that is too damped to count as a plasmon. The lowest zero that is sharp, or has little loss, is the plasmon at 12.38 eV.", "Up to 8 eV, the mean ε₂ of the transitions between bands has local peaks of 42 at 0.7 eV and 5.3 at 7.2 eV. For light polarised along c, the ε₂ of the transitions between bands is already over 1 at 0.3 eV, the lowest energy that is looked at, so no onset is given. A clear window, in which it stays under 1 just above the plasmon, is looked for only where the plasmon lies under 5 eV.", "At 633 nm, by axis, ε is 2.3 + 23i across c and −2.1 + 28i along c. Depending on the polarisation, it reflects 54% across c and 60% along c, a contrast of 6 points.", "The absorption of a small sphere of it in water has no strong, clear peak between 0.5 and 5 eV, but rises to 73 μm² per μm³ by 5 eV. The sphere's plasmon needs ε₁ near −3.5 and a small ε₂.", "From 1.38 eV to 2.16 eV, ε₁ is negative for one polarisation and positive for another, and that is the widest of several such stretches. But to count as hyperbolic it has to be larger in size than ε₂ in both, and no such range is 0.05 eV wide. Within that stretch it comes nearest at 2.00 eV, where ε is 2.3 + 23i across c and −3.0 + 30i along c."]}, "run_times": {"this_property": ["r²SCAN single point with independent-particle optics (14 atoms, 252 k-points, 63-point k-mesh for the optics, 212 bands, k·p interpolation between the k-points): 2.0 min on 4 vCPUs (AMD EPYC)."]}}